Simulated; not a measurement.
{"formula": "C8H8CuN4NaO2Se4", "space_group": "P2_1/c", "property": "electric field gradients and quadrupole couplings", "method": {"name": "r²SCAN+rVV10", "program": "dft", "known_error": "In our tests on 74 crystals, 83 quadrupole couplings of various elements lay typically 10% from the measured ones, and within 25% four times in five, though small ones can be far off."}, "notes": ["The gradients are for atoms at rest. Vzz is the tensor's principal value of largest size. A coupling is the size of eQVzz/h, for the isotope's tabulated quadrupole moment Q (Stone, IAEA, INDC(NDS)-0833, 2021). A site's number counts its element's sites in the structure's order.", "Our tests had no ²H, and no ¹⁴N in a molecule. Where water or a CH₃, NH₃ or NH₄ group turns, a measured coupling is an average, and can be far smaller.", "The remaining notes are on the crystal's structure and ground state.", "r²SCAN+rVV10 puts Cu's and Ag's filled d levels too high, so such a compound's gap is typically 0.6 to 1.1 eV too narrow, and can close."], "caution": "Some of these results are doubtful; see the notes after them.", "values": {"sites": {"Na": {"Vzz_1e21_V_per_m2": 1.51, "asymmetry": 0.43, "isotope": "23Na", "quadrupole_coupling_size_MHz": 3.79, "highest_NQR_line_MHz": 1.95}, "Cu": {"Vzz_1e21_V_per_m2": -7.49, "asymmetry": 0.29, "Vzz_axis": "at 88° to its shortest bond (to Se)", "isotope": "63Cu", "quadrupole_coupling_size_MHz": 39.8, "highest_NQR_line_MHz": 20.2}, "C1": {"Vzz_1e21_V_per_m2": 2.35, "asymmetry": 0.98}, "C2": {"Vzz_1e21_V_per_m2": 2.68, "asymmetry": 0.87}, "C3": {"Vzz_1e21_V_per_m2": 1.53, "asymmetry": 0.91}, "C4": {"Vzz_1e21_V_per_m2": 1.78, "asymmetry": 0.62}, "O": {"Vzz_1e21_V_per_m2": -14.0, "asymmetry": 0.79, "isotope": "17O", "quadrupole_coupling_size_MHz": 8.65, "highest_NQR_line_MHz": 2.37}, "N1": {"Vzz_1e21_V_per_m2": -9.03, "asymmetry": 0.25, "isotope": "14N", "quadrupole_coupling_size_MHz": 4.46, "highest_NQR_line_MHz": 3.63}, "N2": {"Vzz_1e21_V_per_m2": -8.63, "asymmetry": 0.22, "isotope": "14N", "quadrupole_coupling_size_MHz": 4.27, "highest_NQR_line_MHz": 3.43}, "H1": {"Vzz_1e21_V_per_m2": 2.84, "asymmetry": 0.08, "isotope": "2H", "quadrupole_coupling_size_MHz": 0.196, "highest_NQR_line_MHz": 0.151}, "H2": {"Vzz_1e21_V_per_m2": 2.81, "asymmetry": 0.08, "isotope": "2H", "quadrupole_coupling_size_MHz": 0.194, "highest_NQR_line_MHz": 0.15}, "H3": {"Vzz_1e21_V_per_m2": 3.45, "asymmetry": 0.13, "isotope": "2H", "quadrupole_coupling_size_MHz": 0.238, "highest_NQR_line_MHz": 0.187}, "H4": {"Vzz_1e21_V_per_m2": 3.84, "asymmetry": 0.12, "isotope": "2H", "quadrupole_coupling_size_MHz": 0.266, "highest_NQR_line_MHz": 0.207}, "Se1": {"Vzz_1e21_V_per_m2": -37.4, "asymmetry": 0.86}, "Se2": {"Vzz_1e21_V_per_m2": -40.2, "asymmetry": 0.79}}}, "structure": {"cell": {"a": 3.902, "b": 15.54, "c": 11.789, "beta": 92.2}, "sites": [["Na", "2a", 0, 0, 0], ["Cu", "2d", 0.5, 0, 0.5], ["C", "4e", -0.0131, 0.1881, 0.8699], ["C", "4e", 0.1021, 0.7431, 0.1998], ["C", "4e", 0.1881, 0.5951, 0.7692], ["C", "4e", 0.2988, 0.6651, 0.8375], ["O", "4e", 0.4204, 0.5857, 0.4107], ["N", "4e", 0.0538, 0.6064, 0.6652], ["N", "4e", 0.2483, 0.7457, 0.8034], ["H", "4e", 0.0628, 0.6775, 0.1716], ["H", "4e", 0.0935, 0.1982, 0.9552], ["H", "4e", 0.3729, 0.6459, 0.3901], ["H", "4e", 0.4669, 0.5605, 0.3371], ["Se", "4e", 0.2178, 0.018, 0.3268], ["Se", "4e", 0.4708, 0.1467, 0.522]], "relaxed_in": "r²SCAN+rVV10", "starting_structure": "a measured one from the Crystallography Open Database"}, "ground_state": {"method": "r²SCAN+rVV10", "program": "dft", "energy_above_hull_meV_per_atom": 222, "magnetic_order": "none"}, "notes_on_the_results": {"notes": ["By Löwdin's projections, Cu's d orbitals hold 9.54 electrons, and dxy + dx²−y² − (dxz + dyz)/2 − dz² is −0.40, with z along the axis of Vzz. These counts move charge from anions to cations, so they compare only between sites with like neighbours, and to about 0.03 electron. A positive imbalance makes Vzz more positive, but uneven p orbitals, which aren't counted, often outweigh it.", "Where the asymmetry is near 1, Vzz's sign and axis say little."]}, "run_times": {"this_property": ["r²SCAN+rVV10 single point with electric field gradients (56 atoms, 60 k-points): 35 s on 16 vCPUs (AMD EPYC).", "r²SCAN+rVV10 single point (56 atoms, 60 k-points): 53 s on 16 vCPUs (AMD EPYC).", "Together these used 23 vCPU-minutes."]}}